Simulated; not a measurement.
{"formula": "Y4Ir3Au", "space_group": "P4/mmm", "property": "optical response and colour of a metal", "method": {"name": "r²SCAN", "program": "dft", "known_error": "In our tests on 21 metals, its reflectance near 633 nm missed the measured one by 4 percentage points in the median, but by 19 to 28 in copper, TiN and AuAl₂, and in an earlier test by 38 in VN."}, "notes": ["The spectrum is that of independent particles, without local fields or spin–orbit coupling. The free electrons' damping isn't calculated, but taken as 0.1 eV. The transitions between bands are smeared by 0.1 eV, and their lifetimes, which would smooth peaks and dips, are left out.", "A reflectance is a flat surface's at normal incidence, and the colour is that of its mirror reflection in daylight. They and ε are means over polarisations. The film is free-standing and has that mean ε, and the sunlight is AM1.5G. The sphere is far smaller than the wavelength, and a value for a range is a mean over photon energy. The dip is the lowest clear local minimum from 390 to 750 nm, and its place is only rough.", "These are the figures of the magnetic order that is given, and can change much with that order. The plasma energy and colour can be far off if the moments are false.", "The lowest plasmon is taken as the first energy at which ε₁ rises through zero with an ε₂ under 2, or under 5 if that zero is sharp. The strongest peak of energy loss can lie far higher. Over 8 eV ε₁ often grazes zero, so the plasmon can be many eV wide, and another zero could have counted. Its energy hasn't been tested against measurement.", "The remaining notes are on the crystal's structure and ground state.", "The magnetic orders were compared without spin–orbit coupling, which is strong on Ir, and can change which is lowest."], "caution": "The crystal's structure or ground state is in some doubt; see the notes after the results.", "values": {"unscreened_plasma_energy_of_free_electrons_eV": 5.29, "least_unscreened_plasma_energy_over_polarisations_eV": 5.2, "polarisation_of_plasmon_and_onset": "none, as they are those of the mean ε", "lowest_plasmon_eV": 12.28, "interband_onset_eV": null, "reflectance_percent": {"450 nm": 37, "550 nm": 42, "633 nm": 56, "650 nm": 58}, "permittivity_at_633_nm": {"ε1": -5.1, "ε2": 9.6}, "dip_in_reflectance": {"wavelength_nm": 420, "reflectance_percent": 36}, "interband_ε2": {"0.5 eV": 70, "0.75 eV": 45, "1 eV": 29, "1.25 eV": 20, "1.5 eV": 14, "2 eV": 8.9, "3 eV": 9.1, "5 eV": 10}, "plasmonic_quality_−ε1/ε2_at_633_nm": 0.53, "colour_CIELAB": {"L*": 72, "a*": 7, "b*": 8, "C*": 11}, "sunlight_absorbed_by_an_opaque_piece_percent": 39, "daylight_through_a_10_nm_film_percent": 43, "width_of_hyperbolic_range_eV": 0.0, "absorption_of_a_small_sphere_in_water_um2_per_um3": {"400 to 700 nm": 23, "700 to 1350 nm": 5.9}, "mean_interband_ε2_from_800_to_2500_nm": 33}, "structure": {"cell": {"a": 4.889, "c": 6.916}, "sites": [["Y", "4i", 0, 0.5, 0.2444], ["Ir", "1a", 0, 0, 0], ["Ir", "1b", 0, 0, 0.5], ["Ir", "1c", 0.5, 0.5, 0], ["Au", "1d", 0.5, 0.5, 0.5]], "relaxed_in": "r²SCAN", "starting_structure": "a calculated one from the Alexandria database"}, "ground_state": {"method": "r²SCAN", "program": "dft", "energy_above_hull_meV_per_atom": 23, "magnetic_order": "ferromagnetic", "kind_of_order_is_decided_in_this_method": false}, "notes_on_the_results": {"notes": ["The free electrons' plasma energy is 5.29 eV (5.3 across c and 5.2 along c). The mean ε₁ first rises through zero at 2.34 eV, but with an ε₂ of 9.0 that is too damped to count as a plasmon. The lowest zero that is sharp, or has little loss, is the plasmon at 12.28 eV.", "Up to 8 eV, the mean ε₂ of the transitions between bands has a local peak of 13 at 4.7 eV. It is already over 1 at 0.3 eV, the lowest energy that is looked at, so no onset is given. A clear window, in which it stays under 1 just above the plasmon, is looked for only where the plasmon lies under 5 eV.", "At 633 nm, depending on the polarisation, it reflects 57% across c and 54% along c, a contrast of 3 points.", "The absorption of a small sphere of it in water has no strong, clear peak between 0.5 and 5 eV, but rises to 51 μm² per μm³ by 5 eV. The sphere's plasmon needs ε₁ near −3.5 and a small ε₂.", "From 2.30 eV to 2.46 eV, ε₁ is negative for one polarisation and positive for another. But to count as hyperbolic it has to be larger in size than ε₂ in both, and no such range is 0.05 eV wide. Within that stretch it comes nearest at 2.37 eV, where ε is 0.65 + 9.0i across c and −0.68 + 9.1i along c.", "The remaining notes are on the crystal's structure and ground state.", "The crystal lies 23 meV per atom above another structure of this formula, one built by analogy with a form of Y₄Ag₃Au, in space group P4/mmm too but with its atoms arranged differently.", "The magnetic order is undecided, since the lowest states are too close to rank with confidence. DFT often gives a metal weak moments that the real one lacks, so this one's may not be real."]}, "run_times": {"this_property": ["r²SCAN single point with independent-particle optics (8 atoms, 490 k-points, 245-point k-mesh for the optics, 143 bands, k·p interpolation between the k-points, spin-polarised): 3.0 min on 4 vCPUs (Intel Xeon)."]}}